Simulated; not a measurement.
{"material": "amorphous As₁₈Se₈₂", "nominal_atomic_percent": {"As": 18.0, "Se": 82.0}, "how_its_cells_were_made": "A learned potential (a NEP) cooled 6 melts of about 100 atoms (starting temperature 1200 K) at 0.7 K/ps, under 0.3 GPa, and another, PET-MAD, annealed them. VASP, in r²SCAN+rVV10 without spin, then relaxed each glass's atoms and volume at 0 K. The melts were cooled under a load, which was chosen to bring six trial glasses near their measured densities. So fast a quench leaves more disorder than a real glass has, and the composition may really crystallise or unmix.", "cell": "Number 1 of 6. One cell's values scatter about the glass's.", "atoms_in_the_cell": {"As": 18, "Se": 82}, "structure": {"method": "A learned potential's quench, last relaxed in r²SCAN+rVV10 by our DFT code.", "cubic_cell_side_angstrom": 14.492, "positions_angstrom": {"As": [[0.68, 8.3, 0.23], [0.31, 1.34, 0.55], [0.38, 6.39, 8.55], [10.13, 12.55, 2.58], [1.9, 6.23, 2.43], [7.55, 5.78, 13.46], [7.26, 5.41, 5.23], [3.44, 8.17, 12.41], [1.9, 7.01, 5.67], [9.74, 10.48, 10.02], [7.4, 10.06, 2.64], [8.53, 6.93, 8.48], [3.54, 0.51, 11.31], [12.51, 4.21, 0.69], [1.38, 13.12, 6.12], [5.35, 11.13, 5.42], [7.38, 0.17, 5.92], [13.91, 3.51, 3.87]], "Se": [[10.43, 2.76, 11.36], [8.75, 2.1, 0.41], [6.89, 2.74, 13.63], [7.59, 8.41, 13.5], [7.76, 0.82, 2.11], [8.5, 3.76, 4.01], [4.5, 6.04, 12.1], [6.21, 6.61, 10.57], [11.34, 10.72, 8.2], [10.84, 8.67, 11.4], [2.76, 1.27, 0.39], [12.99, 10.13, 3.33], [10.21, 12.48, 11.27], [10.97, 13.46, 0.48], [12.41, 13.08, 10.49], [8.92, 7.08, 4.83], [7.66, 11.33, 4.64], [2.97, 8.83, 10.1], [4.8, 13.71, 12.92], [11.96, 5.37, 9.03], [2.74, 12.06, 2.59], [10.91, 7.28, 8.09], [10.84, 4.07, 6.3], [14.02, 3.08, 11.79], [7.05, 1.24, 11.81], [6.61, 2.48, 3.28], [7.93, 11.84, 7.88], [8.34, 2.54, 10.29], [3.41, 1.1, 4.68], [14.39, 11.83, 0.55], [14.31, 9.44, 6.4], [7.1, 5.76, 1.34], [1.36, 8.21, 3.67], [12.23, 12.3, 3.79], [7.65, 14.15, 8.25], [9.72, 0.64, 5.33], [9.9, 9.28, 13.41], [6.72, 8.9, 11.35], [12.82, 7.78, 0.06], [7.93, 4.82, 7.55], [3.09, 2.32, 12.82], [5.02, 8.88, 4.56], [1.22, 1.6, 8.71], [4.21, 3.83, 8.93], [4.96, 12.98, 2.6], [4.9, 5.04, 1.23], [12.21, 11.8, 13.94], [1.38, 11.64, 8.08], [3.9, 7.18, 1.45], [2.28, 3.39, 7.61], [2.96, 12.24, 9.72], [5.49, 1.9, 8.66], [13.98, 8.62, 8.56], [6.01, 12.68, 11.13], [13.12, 4.55, 5.9], [6.26, 11.69, 1.16], [6.08, 2.18, 6.33], [2.74, 5.1, 4.39], [12.33, 8.81, 5.12], [2.21, 11.26, 4.72], [0.73, 10.36, 13.45], [1.38, 0.47, 3.66], [9.73, 10.25, 2.05], [8.07, 8.38, 6.59], [9.83, 5.43, 14.0], [10.5, 5.08, 11.75], [3.42, 14.23, 6.68], [5.86, 10.72, 7.85], [13.96, 0.9, 12.84], [1.42, 6.94, 12.89], [14.22, 1.45, 5.03], [1.58, 13.59, 11.18], [13.58, 6.17, 10.6], [11.88, 3.0, 2.68], [0.4, 3.74, 0.52], [10.68, 1.84, 7.09], [12.62, 6.31, 1.89], [2.72, 6.74, 9.1], [3.95, 8.05, 6.51], [13.65, 2.34, 9.61], [11.82, 13.04, 8.25], [7.55, 11.45, 12.32]]}}, "density": {"method": "The volume that VASP's r²SCAN+rVV10 gave after the learned potential's quench.", "known_error": "It was about 4% under the measured density in 32 chalcogenide glasses and films.", "g_per_cm3": 4.27}, "thermal_conductivity": {"method": "Calculated by the harmonic theory of Allen and Feldman, in r²SCAN+rVV10 without spin, by our plane-wave PAW DFT code. That relaxed the cell's atoms again at its volume, to 0.003 eV/Å, and found its force constants by perturbation theory, at 300 eV and Γ. They were interpolated to 4×4×4 wavevectors, with the long-ranged forces of the Born charges. A mode's diffusivity sums its couplings to the others by the heat flux, and we gave that sum's delta function a Gaussian's standard deviation of 0.36 meV, which is four spacings of the lower half of the modes. The modes have Bose–Einstein statistics, and the structure is frozen at every temperature. Anharmonicity, the long free paths of sound waves, any electrons' heat and a film's interfaces are left out.", "known_error": "It usually reads low, and it failed its check on changes. For about 35 chalcogenide glasses and films at room temperature, it gave a median of about 0.75 of the measured value, and 0.6 to 1.15 for eight in ten. Most bulk selenides read about 0.7, as did Ge₂Sb₂Te₅, the best-measured film, while one laboratory's films and two Te-rich glasses mostly read high. It followed the changes among bulk Ge–Ga–Se glasses, but among like tellurides it did worse than assuming none. Other temperatures are unchecked, and many such glasses soften or crystallise below 600 K.", "cautions": ["Some of these results are doubtful; see the notes after them."], "at_300_k_w_per_m_k": 0.132, "along_x_y_and_z_at_300_k_w_per_m_k": [0.141, 0.12, 0.134], "by_temperature_w_per_m_k": {"100 K": 0.12, "150 K": 0.127, "200 K": 0.13, "250 K": 0.131, "300 K": 0.132, "400 K": 0.133, "500 K": 0.133, "600 K": 0.133}, "notes_on_the_results": {"cautions": ["In this cell, some interpolated modes away from Γ are imaginary, and are left out."]}}, "dielectric_response": {"method": "Perturbation theory in r²SCAN+rVV10 by our DFT code, on one shifted k-point, with the ions' part from the harmonic modes at Γ. One soft mode can dominate that part in a cell.", "known_error": "These weren't checked against measurements, and defect levels in a quenched cell's gap can inflate them. In 99 chalcogenide cells the electronic constant was a median 6% above that of a method in VASP, and the static one 9%. In this cell, the program warned that the k-points may be too few for this response.", "electronic_dielectric_constant": 7.94, "static_dielectric_constant": 10.5, "mean_born_charges_e": {"As": 1.62, "Se": -0.36}}, "run_times": ["r²SCAN+rVV10 relaxation, perturbation theory with a field and Allen–Feldman sums in our DFT code (100 atoms): 1,403 s on 16 vCPUs (AMD EPYC)."]}